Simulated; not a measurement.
{"formula": "LaCoHf2N4", "space_group": "Cmcm", "property": "plasma frequency and Fermi velocity", "method": {"name": "r²SCAN", "program": "The DFT code and BoltzTraP2 26.3.1", "known_error": "In our tests on 28 metals, its plasma frequencies missed the measured ones by 13% in the median and were mostly too high, most of all in the magnets Fe and FeSn, at 1.7 and 2.6 times the measured."}, "notes": ["BoltzTraP2 interpolated the bands from 190 irreducible k-points. The sums over the Fermi surface are at 300 K, without spin–orbit coupling. The plasma frequency is Drude's, unscreened. All electrons are taken to have one mean free path λ, which isn't calculated. Correlations that make electrons heavier are left out.", "These are the figures of the magnetic order that is given, and can change much with that order.", "The remaining notes are on the crystal's structure and ground state.", "r²SCAN can give a metal moments that are too large, or that the real one lacks, and can choose the wrong order.", "r²SCAN puts the magnetic metals Cr, Fe and Co too low in energy beside many of their compounds, so this crystal's energy above the hull may be too high."], "caution": "The crystal's structure or ground state is in some doubt; see the notes after the results.", "structure": {"cell": {"a": 3.283, "b": 11.008, "c": 11.142}, "sites": [["La", "4c", 0, 0.1025, 0.25], ["Co", "4c", 0, 0.8395, 0.25], ["Hf", "8f", 0, 0.3658, 0.0535], ["N", "4a", 0, 0, 0], ["N", "4c", 0, 0.4361, 0.25], ["N", "8f", 0, 0.2631, 0.6079]], "relaxed_in": "r²SCAN", "starting_structure": "a calculated one from the Alexandria database"}, "values": {"plasma_frequency_eV": 2.2, "rms_fermi_velocity_1e5_m_per_s": 3.2, "resistivity_times_mean_free_path_1e-16_ohm_m2": 34.7, "lowest_plasma_frequency_eV": 1.92, "highest_plasma_frequency_eV": 2.51, "resistivity_times_mean_free_path_along_best_axis_1e-16_ohm_m2": 26.2, "resistivity_times_mean_free_path_along_worst_axis_1e-16_ohm_m2": 44.7, "spin_polarisation_of_current_percent": -92}, "ground_state": {"method": "r²SCAN", "program": "dft", "energy_above_hull_meV_per_atom": 41, "magnetic_order": "ferromagnetic", "kind_of_order_is_decided_in_this_method": false}, "notes_on_the_results": {"notes": ["The plasma frequency is 2.51 eV along a, 2.14 along b and 1.92 along c, with a root mean square of 2.20.", "The resistivity times λ is 26.2 × 10⁻¹⁶ Ω m² along a, 38.7 along b and 44.7 along c, with a harmonic mean of 34.7.", "The mean plasma frequency is 0.43 eV for the majority spin and 2.16 eV for the minority spin, which add in squares. In these sums the two spins have 0.03 and 0.20 states per eV and atom, with root-mean-square velocities of 1.89 and 3.33 × 10⁵ m/s. With one relaxation time, the current's spin polarisation is 92%, in favour of the minority spin.", "The remaining notes are on the crystal's structure and ground state.", "The magnetic order is undecided, since the lowest states are too close to rank with confidence."]}, "run_times": {"this_property": ["r²SCAN single point with band energies, 3 runs (16 atoms, 768 k-points, spin-polarised): from 45 s (bands at 96 k-points) to 81 s (bands at 320 k-points) on 16 vCPUs (AMD EPYC), summing to 3.0 min.", "BoltzTraP2, band interpolation and Boltzmann transport, 2 runs (16 atoms, 10 bands): 4 s (96 irreducible k-points) and 4 s (190 irreducible k-points) on 4 vCPUs (AMD EPYC).", "Together these used 48 vCPU-minutes."]}}